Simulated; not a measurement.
{"material": "amorphous SiO₂/largely crystalline HfO₂ with an oxide layer of Ce", "family": "dipole layers between amorphous silica and largely crystalline hafnia", "design": {"dopant": "Ce", "codopant": null, "share": 50}, "added_cations_1e14_per_cm2": {"Ce": 7.26}, "method": "Learned potentials made this structure. NEP89 quenched the two films, and PET-MAD relaxed them, and then, with every mass set to 25 u, melted the middle of the stack at 5000 K, held it at 3200 K for 4.5 ps, cooled it to 1400 K in 9 ps and then to 100 K, and relaxed it. r²SCAN at 500 eV (PAW, Γ point, dipole correction) then relaxed it for up to 12 steps, towards 0.12 eV/Å. Atoms tagged 0 stayed where the potentials put them, and those tagged 2 moved as one body. The undoped stacks' and crystalline oxides' values were calculated beforehand in the DFT code, with the same PAW files. A threshold shift is the vacuum step of a blank, which is the same stack with a layer of HfO₂, less this stack's.", "check_against_measurements": "This method missed its check: for six elements, differences between mean shifts were 0.32 V off, where 0.25 was allowed and predicting no change gives 0.44. That supports a large change's direction, and not its size. The other quantities are unchecked. No measured shift was compared for Ce.", "limits": "There is no silicon channel, gate metal or fixed charge, and the layer was put at the interface by hand. The potentials have no explicit long-range electrostatics. PET-MAD's energies favour large dipoles more than r²SCAN's do, so it probably exaggerates differences between layers. The slab's free faces can set its gap. The melt's height is fixed by an assumed volume for each oxide, which the added thickness mostly repeats.", "note": "This is one small glass. Its step scatters from glass to glass by 0.6 to 1.2 V, depending on the layer, so only the mean of many is a prediction. A state's shares are as the DFT code divides it among the atoms, and another division would give other shares.", "zero_of_the_shifts": "The blank only adds HfO₂ to HfO₂, which should shift nothing, yet its vacuum step lies 0.26 ± 0.05 V from that of the stack with no layer, for an unknown cause. So the zero of these shifts is unsure by about that much, and those from the blank were mostly more negative than the measured ones.", "threshold_shift_of_all_cells_V": {"mean": -0.481, "standard_error": 0.057, "cells": 124, "mean_from_the_stack_with_no_layer": -0.22}, "r2SCAN": {"vacuum_step_hafnia_less_silica_eV": 0.107, "slab_gap_eV": 0.849, "highest_filled_state_shares": {"O": 0.95, "Si": 0.0, "Hf": 0.05, "Ce": 0.0}, "lowest_empty_state_shares": {"O": 0.04, "Si": 0.0, "Hf": 0.0, "Ce": 0.96}, "threshold_shift_V": -1.446, "largest_force_left_eV_per_angstrom": 1.172, "dopants": {"Ce": {"effective_coordination_number": 5.03, "oxygen_bond_angstrom": 2.218, "share_of_its_oxygens_on_Si": 0.62, "share_of_its_oxygens_on_Hf": 0.31}}, "Si_O_Si_bridges": 40, "oxygens_on_one_Si": 17, "O_O_bonds": 0}, "structure_from_the_learned_potentials": {"cell_angstrom": [10.5, 10.5, 30.0], "elements": "O Si O O O O Si O O O Si O O O Si O O Si O Si O Si O O O Si O Si Si O Si Si O O O O Si O O O O O Si O O O O O Si Si Si Si O O O O O O O O Si O O Si Si Si O O Si O Si O Hf O O O Hf Hf Hf O O O Hf Hf O O O Hf Hf O O Hf O O O O Hf O O Hf Hf Hf O O O O O O Hf O Hf O O O O O Hf O Hf Hf O Hf O Hf O O O O O O Hf O Hf O O O O O Hf Hf O O O O Ce Ce O O Ce O O O O Ce O Ce O O O O Ce O Ce O O Ce O O", "tags": "101011110110010110111010100010111101110000100001001010100100000101101100222222211122122112121111122112221122211121212121212121212211221212111211111111111111111111111111", "positions_angstrom": [[1.432, 3.486, 13.948], [9.276, 6.598, 9.022], [10.205, 9.29, 16.935], [2.996, 5.014, 5.305], [8.504, 10.333, 11.101], [4.394, 9.203, 12.394], [0.103, 2.903, 13.084], [0.147, 1.32, 13.334], [1.563, 6.036, 7.036], [8.978, 6.018, 10.484], [3.377, 10.408, 12.841], [9.256, 2.443, 7.589], [2.486, 1.594, 9.029], [6.418, 4.303, 19.028], [8.118, 1.306, 7.478], [2.523, 0.103, 11.389], [3.653, 5.74, 12.097], [5.619, 5.34, 8.576], [9.569, 6.019, 17.278], [3.264, 0.626, 10.047], [4.331, 1.229, 12.989], [3.418, 9.474, 7.559], [5.041, 3.538, 12.136], [8.483, 7.932, 8.504], [6.602, 4.757, 15.574], [4.455, 5.193, 6.008], [5.246, 6.572, 5.645], [1.819, 4.564, 6.372], [8.436, 9.245, 12.355], [4.248, 5.209, 7.666], [5.202, 1.964, 11.851], [1.289, 4.043, 10.357], [5.113, 2.456, 17.238], [1.412, 5.633, 10.662], [0.328, 7.123, 8.968], [4.553, 1.49, 10.443], [5.6, 8.796, 11.347], [2.902, 3.674, 10.535], [0.644, 3.569, 8.877], [4.739, 2.2, 7.722], [10.146, 8.079, 6.594], [4.772, 8.794, 6.983], [9.123, 6.395, 12.082], [6.522, 4.073, 8.057], [7.016, 1.912, 6.444], [3.622, 9.763, 9.162], [6.17, 6.789, 8.104], [6.12, 9.886, 10.263], [5.922, 2.996, 6.966], [5.887, 7.631, 6.73], [7.227, 0.575, 10.395], [8.675, 8.676, 7.078], [7.683, 5.898, 12.658], [8.685, 10.321, 7.127], [0.419, 3.286, 11.518], [0.257, 4.085, 6.269], [2.465, 3.141, 6.894], [9.159, 7.936, 19.003], [2.119, 8.528, 7.412], [7.323, 1.287, 8.893], [10.026, 3.853, 7.723], [3.101, 0.407, 6.826], [5.366, 3.873, 5.706], [4.154, 4.501, 11.186], [0.922, 7.451, 7.475], [1.375, 3.633, 15.644], [10.335, 5.858, 13.033], [9.201, 5.213, 8.123], [5.78, 9.485, 16.084], [5.192, 5.072, 10.08], [3.167, 1.871, 7.574], [7.318, 8.254, 6.24], [9.633, 2.487, 23.165], [8.278, 9.49, 24.626], [3.027, 5.986, 24.636], [8.277, 5.986, 24.627], [9.646, 5.985, 23.159], [6.976, 4.234, 24.265], [9.645, 9.488, 23.157], [9.366, 5.997, 20.888], [1.15, 7.69, 19.0], [6.835, 6.009, 20.914], [1.731, 7.736, 24.266], [6.982, 7.737, 24.257], [1.557, 5.947, 20.765], [8.219, 0.75, 22.676], [5.828, 2.488, 24.694], [0.062, 2.482, 19.362], [7.942, 7.758, 20.58], [2.969, 4.229, 22.685], [9.29, 3.537, 13.79], [1.723, 0.738, 24.273], [9.21, 4.073, 19.038], [4.085, 9.576, 21.004], [4.731, 9.428, 17.349], [6.884, 2.487, 20.78], [5.294, 9.434, 19.351], [0.575, 2.487, 24.695], [5.498, 4.234, 22.881], [5.417, 2.42, 19.323], [2.668, 4.27, 20.483], [4.393, 5.987, 23.163], [0.25, 4.234, 22.883], [5.838, 5.992, 24.685], [0.011, 3.098, 16.302], [9.396, 2.466, 21.044], [2.982, 7.739, 22.681], [5.497, 0.741, 22.881], [4.381, 2.488, 23.172], [1.563, 2.519, 20.79], [2.644, 0.758, 20.544], [4.091, 5.888, 21.102], [5.839, 9.485, 24.687], [3.936, 0.792, 18.986], [5.508, 7.738, 22.869], [6.546, 7.663, 18.909], [6.976, 0.739, 24.264], [6.444, 0.686, 19.122], [4.393, 9.488, 23.165], [0.094, 9.554, 19.162], [3.019, 2.49, 24.654], [2.552, 7.724, 20.554], [8.22, 4.228, 22.677], [7.93, 4.226, 20.544], [0.586, 5.99, 24.69], [1.551, 9.516, 20.697], [3.027, 9.49, 24.637], [4.118, 2.562, 20.921], [0.249, 0.741, 22.882], [2.968, 0.75, 22.686], [5.342, 6.041, 19.552], [5.867, 8.006, 15.397], [1.724, 4.234, 24.272], [8.27, 2.488, 24.645], [7.271, 9.77, 16.638], [0.26, 7.737, 22.872], [1.255, 5.279, 15.651], [8.233, 7.739, 22.672], [7.958, 0.692, 20.549], [0.037, 5.914, 19.173], [9.385, 9.5, 20.983], [0.585, 9.484, 24.688], [9.377, 8.0, 11.954], [3.943, 4.573, 18.844], [9.03, 4.738, 15.59], [4.641, 4.381, 16.538], [9.277, 0.775, 19.045], [6.879, 8.589, 12.362], [1.935, 5.924, 13.68], [1.502, 0.726, 16.26], [2.81, 3.104, 16.156], [1.273, 0.797, 18.952], [1.214, 4.224, 18.949], [2.684, 7.467, 10.757], [1.916, 7.767, 12.547], [3.528, 0.846, 16.613], [2.443, 10.107, 14.078], [8.886, 9.716, 13.819], [5.078, 0.172, 15.258], [8.298, 6.747, 15.085], [6.238, 6.386, 14.103], [6.759, 1.614, 11.575], [0.276, 10.362, 14.852], [6.82, 9.42, 20.804], [4.865, 7.621, 10.548], [8.474, 8.03, 16.862], [4.079, 5.61, 14.896], [4.037, 7.658, 19.235]]}, "structure_after_r2SCAN": {"cell_angstrom": [10.5, 10.5, 30.0], "elements": "O Si O O O O Si O O O Si O O O Si O O Si O Si O Si O O O Si O Si Si O Si Si O O O O Si O O O O O Si O O O O O Si Si Si Si O O O O O O O O Si O O Si Si Si O O Si O Si O Hf O O O Hf Hf Hf O O O Hf Hf O O O Hf Hf O O Hf O O O O Hf O O Hf Hf Hf O O O O O O Hf O Hf O O O O O Hf O Hf Hf O Hf O Hf O O O O O O Hf O Hf O O O O O Hf Hf O O O O Ce Ce O O Ce O O O O Ce O Ce O O O O Ce O Ce O O Ce O O", "tags": "101011110110010110111010100010111101110000100001001010100100000101101100222222211122122112121111122112221122211121212121212121212211221212111211111111111111111111111111", "positions_angstrom": [[1.388, 3.44, 13.892], [9.276, 6.598, 9.022], [10.336, 9.684, 16.557], [2.996, 5.014, 5.305], [8.521, 10.379, 11.128], [4.536, 9.323, 12.403], [-0.014, 3.06, 13.071], [-0.143, 1.45, 13.101], [1.563, 6.036, 7.036], [9.021, 5.994, 10.464], [3.44, 10.446, 12.815], [9.256, 2.443, 7.589], [2.486, 1.594, 9.029], [6.325, 4.689, 18.621], [8.118, 1.306, 7.478], [2.543, 0.058, 11.384], [3.591, 5.745, 12.081], [5.619, 5.34, 8.576], [9.74, 6.502, 16.97], [3.266, 0.623, 10.042], [4.238, 1.351, 12.917], [3.418, 9.474, 7.559], [5.049, 3.585, 12.097], [8.483, 7.932, 8.504], [6.556, 4.947, 15.459], [4.455, 5.193, 6.008], [5.246, 6.572, 5.645], [1.819, 4.564, 6.372], [8.476, 9.235, 12.322], [4.248, 5.209, 7.666], [5.194, 2.014, 11.813], [1.272, 4.079, 10.34], [5.169, 2.72, 16.922], [1.51, 5.672, 10.49], [0.328, 7.123, 8.968], [4.565, 1.481, 10.415], [5.648, 8.814, 11.315], [2.859, 3.638, 10.59], [0.644, 3.569, 8.877], [4.739, 2.2, 7.722], [10.146, 8.079, 6.594], [4.772, 8.794, 6.983], [9.205, 6.437, 12.029], [6.522, 4.073, 8.057], [7.016, 1.912, 6.444], [3.622, 9.763, 9.162], [6.17, 6.789, 8.104], [6.161, 9.89, 10.228], [5.922, 2.996, 6.966], [5.887, 7.631, 6.73], [7.241, 0.594, 10.397], [8.675, 8.676, 7.078], [7.751, 5.979, 12.572], [8.685, 10.321, 7.127], [0.307, 3.476, 11.501], [0.257, 4.085, 6.269], [2.465, 3.141, 6.894], [9.146, 8.35, 18.606], [2.119, 8.528, 7.412], [7.323, 1.287, 8.893], [10.026, 3.853, 7.723], [3.101, 0.407, 6.826], [5.366, 3.873, 5.706], [4.107, 4.517, 11.18], [0.922, 7.451, 7.475], [1.299, 3.432, 15.606], [10.469, 5.917, 12.883], [9.201, 5.213, 8.123], [5.908, 9.83, 15.848], [5.128, 5.096, 10.06], [3.167, 1.871, 7.574], [7.318, 8.254, 6.24], [9.565, 2.892, 22.78], [8.21, 9.896, 24.241], [2.96, 6.392, 24.25], [8.21, 6.392, 24.242], [9.578, 6.391, 22.773], [6.909, 4.64, 23.879], [9.578, 9.893, 22.772], [9.306, 6.364, 20.484], [1.18, 8.141, 18.619], [6.799, 6.381, 20.547], [1.663, 8.142, 23.88], [6.915, 8.143, 23.872], [1.515, 6.415, 20.442], [8.152, 1.156, 22.29], [5.76, 2.894, 24.308], [0.017, 2.876, 18.777], [7.908, 8.154, 20.193], [2.902, 4.635, 22.299], [9.323, 3.731, 13.978], [1.656, 1.144, 23.887], [9.021, 4.421, 18.428], [4.021, 9.956, 20.626], [4.742, 9.759, 17.0], [6.821, 2.9, 20.426], [5.284, 9.802, 19.026], [0.508, 2.892, 24.31], [5.431, 4.64, 22.495], [5.364, 2.775, 19.023], [2.559, 4.668, 20.158], [4.326, 6.393, 22.778], [0.182, 4.64, 22.497], [5.77, 6.398, 24.3], [0.013, 3.142, 16.599], [9.34, 2.943, 20.574], [2.914, 8.145, 22.296], [5.43, 1.146, 22.496], [4.314, 2.894, 22.787], [1.488, 2.891, 20.303], [2.571, 1.169, 20.16], [4.022, 6.31, 20.732], [5.771, 9.891, 24.302], [3.912, 1.145, 18.606], [5.441, 8.144, 22.484], [6.509, 8.038, 18.585], [6.909, 1.145, 23.879], [6.409, 1.073, 18.795], [4.325, 9.894, 22.78], [0.065, 9.974, 18.821], [2.952, 2.895, 24.268], [2.549, 8.163, 20.201], [8.153, 4.633, 22.291], [7.907, 4.598, 20.12], [0.519, 6.396, 24.304], [1.483, 9.944, 20.348], [2.959, 9.895, 24.252], [4.033, 2.926, 20.566], [0.182, 1.147, 22.496], [2.901, 1.156, 22.301], [5.308, 6.432, 19.235], [6.158, 8.347, 15.22], [1.657, 4.64, 23.886], [8.202, 2.894, 24.259], [7.341, 10.135, 16.539], [0.193, 8.143, 22.487], [1.08, 5.132, 15.576], [8.165, 8.145, 22.286], [7.934, 1.102, 20.176], [0.069, 6.446, 18.872], [9.326, 9.893, 20.605], [0.518, 9.89, 24.303], [9.463, 8.049, 11.848], [3.866, 4.898, 18.567], [8.97, 4.807, 15.92], [4.617, 4.694, 16.423], [9.25, 1.141, 18.667], [6.944, 8.553, 12.288], [1.957, 5.925, 13.803], [1.496, 1.528, 15.591], [2.889, 3.39, 16.069], [1.275, 1.15, 18.469], [1.106, 4.719, 18.648], [2.663, 7.494, 10.805], [2.005, 7.806, 12.626], [3.591, 1.173, 16.277], [2.579, 10.139, 14.099], [8.88, 9.602, 13.839], [5.258, 0.515, 14.989], [8.292, 6.737, 14.963], [6.325, 6.545, 13.985], [6.746, 1.634, 11.567], [0.358, 10.557, 14.589], [6.78, 9.81, 20.455], [4.858, 7.642, 10.583], [8.522, 8.383, 16.421], [4.011, 5.998, 14.825], [4.01, 8.042, 18.861]]}, "run_times": ["melt and quench of 2 cells with the learned potential PET-MAD, 64 runs (168 atoms): 2,114 to 5,692 s each on 4 vCPUs (AMD EPYC, Intel Xeon).", "r²SCAN relaxation, 128 runs (168 atoms): 595 to 18,327 s each on 16 vCPUs (AMD EPYC, Intel Xeon).", "HSE06 single point, 4 runs (168 atoms): 548 to 1,435 s each on 16 vCPUs (AMD EPYC, Intel Xeon)."]}